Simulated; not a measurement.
{"formula": "NiSe2", "space_group": "Pa-3", "property": "relaxed structure and ground state", "method": {"name": "PBE", "program": "dft", "in_general": "The crystal is relaxed with density functional theory in a plane-wave PAW code, using PBE, a GGA functional, with spin. DFT starts from a learned potential's guess (PET-MAD or PET-OMat) where that lies near the starting structure, and from the starting structure too where the guess goes far. A few collinear magnetic orders are tried wherever a moment survives, and the relaxation keeps the starting symmetry unless such an order lowers it. All this is at 0 K, for perfectly ordered crystals, without zero-point energy, spin–orbit coupling, a Hubbard U or long-range dispersion forces."}, "structure": {"cell": {"a": 5.937}, "sites": [["Ni", "4a", 0, 0, 0], ["Se", "8c", 0.3759, 0.3759, 0.3759]], "relaxed_in": "PBE", "starting_structure": "a measured one from the Crystallography Open Database", "before_relaxation": {"space_group": "Pa-3", "cell": {"a": 5.961}, "sites": [["Ni", "4a", 0, 0, 0], ["Se", "8c", 0.38, 0.38, 0.38]]}}, "values": {"volume_Å3_per_atom": 17.44, "density_g_per_cm3": 6.88, "formation_energy_eV_per_atom": -0.231, "band_gap_eV": 0.0, "magnetic_order": "none"}, "measured": ["Measured at an unlisted temperature: a = 5.961 Å (Adachi et al., Journal of the Physical Society of Japan 26, 631, 1969; COD 1537617). The relaxed volume is 1.2% smaller. In the measured cell, the relaxed fractional coordinates put every atom within 0.05 Å of its measured place. One Se atom's nearest Se in the measured crystal lies at 2.48 Å, and in the relaxed one those two lie 2.55 Å apart. Either the calculation or the measurement may be at fault, since published coordinates are often much less sure than the cell."], "notes_on_the_results": {"notes": ["Relaxed NiSe₂: space group Pa-3, 12 atoms in the primitive cell, 17.44 Å³ per atom, 6.88 g/cm³", "Neighbours: Ni has 6 Se at 2.46 Å [NiSe₆ octahedron, angles 85 to 95°]. Se has 3 Ni at 2.46 Å and 1 Se at 2.55 Å.", "Formation energy: −0.231 eV per atom, from ferromagnetic fcc Ni (space group Fm-3m) and trigonal Se (space group P3_121).", "Magnetism: no moments. No lower state came from starting with parallel or opposed spins.", "Band gap (PBE): none, so it is a metal. The density of states at the Fermi level, averaged over about 0.1 eV, is 0.61 per eV per atom."]}, "run_times": {"this_calculation": ["PBE single point, 7 runs (12 atoms): from 7 s (250 k-points, light settings) to 40 s (250 k-points, spin-polarised, light settings) on 4 vCPUs, summing to 2.4 min.", "PBE single point, 4 runs (spin-polarised, light settings): from 18 s (12 atoms, 250 k-points) to 85 s (24 atoms, 128 k-points) on 16 vCPUs, summing to 2.8 min.", "PBE relaxation (12 atoms, 250 k-points, 6 steps): 86 s on 4 vCPUs (Intel Xeon).", "PBE single point with band energies (12 atoms, 250 k-points, bands at 69 k-points): 15 s on 4 vCPUs (AMD EPYC).", "Together these used 61 vCPU-minutes."]}}